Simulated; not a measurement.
{"formula": "Sr4Ca3MnO8", "space_group": "R-3m", "property": "refractive index and optical absorption", "method": {"name": "r²SCAN+U by independent particles, moved to HSE06's gap, without excitons, local fields, phonons or spin–orbit coupling", "program": "dft", "known_error": "We have no test on magnets, and in our tests on 54 other crystals with direct gaps over 1.2 eV, it missed the refractive index measured below the gap by 3% on average."}, "notes": ["In a magnet one shift for all transitions is crude, and those within an ion's own shell, which colour many such crystals, are missing.", "The onsets share the error of HSE06's gap. We have no test on such salts of divalent manganese, and in our tests on ten ionic halides without moments, to which it gave 4 to 6 eV, HSE06 was 1.1 to 2.6 eV narrower than the measured band gap.", "The remaining notes are on the crystal's structure and ground state.", "In our tests on oxides of divalent Mn or Ni, the gap in r²SCAN with a U was mostly too narrow, by up to 1.8 eV.", "r²SCAN+U can choose the wrong magnetic order, or give one to a crystal that really has none."], "caution": "The crystal's structure or ground state is in some doubt; see the notes after the results.", "structure": {"cell": {"a": 6.975, "c": 17.125}, "sites": [["Sr", "3a", 0, 0, 0], ["Sr", "9e", 0.5, 0, 0], ["Ca", "9d", 0.5, 0, 0.5], ["Mn", "3b", 0, 0, 0.5], ["O", "6c", 0, 0, 0.2449], ["O", "18h", 0.1648, 0.8352, 0.5774]], "relaxed_in": "r²SCAN+U (U = 1.7 eV on Mn)", "starting_structure": "a calculated one from the Alexandria database"}, "values": {"refractive_index_at_long_wavelengths": 1.86, "electronic_permittivity": 3.47, "refractive_index_at_589_nm": 1.9, "birefringence_at_long_wavelengths": 0.002, "birefringence_at_589_nm": 0.002, "abbe_number": 36, "onset_of_direct_absorption_at_1_per_μm_eV": 4.98, "onset_above_band_gap_eV": 0.92, "onset_of_direct_absorption_at_10_per_μm_eV": 5.35, "direct_absorption_at_589_nm_per_μm": 0, "efficiency_of_an_ideal_solar_cell_0.5_μm_thick_by_direct_absorption_percent": 0.0}, "ground_state": {"method": "r²SCAN+U", "program": "dft", "energy_above_hull_meV_per_atom": 62, "magnetic_order": "antiferromagnetic", "kind_of_order_is_decided_in_this_method": false}, "notes_on_the_results": {"notes": ["Every transition is moved up by 0.91 eV, which makes the least direct gap 4.43 eV, as in HSE06. The band gap in HSE06 is 4.06 eV, and without phonons nothing is absorbed between the two. The calculated cell, of 32 atoms, is nearly 8 copies of a smaller one, whose bands it folds together, so the least direct gap here may be an indirect gap of that smaller cell.", "The transition across r²SCAN+U's least direct gap is forbidden or nearly so: its Kane energy 2|p|²/m is under 0.01 eV. The first transition at that point whose mean Kane energy is 1 eV or more lies 0.84 eV higher.", "Direct absorption that is under 1 per μm, but can still matter in a thick piece, begins at the least direct gap of 4.43 eV.", "Some polarisation reaches 1 per μm at 4.94 eV, and at 5.03 eV all of them do, a spread of 0.09 eV. By axis, it is first reached at 4.96 eV across c and 5.02 eV along c.", "Up to 11 eV, the mean ε₂, smoothed by 0.1 eV, has peaks of 3.7 at 8.2 eV and 5.2 at 10.8 eV.", "The remaining notes are on the crystal's structure and ground state.", "The magnetic order is undecided, since the lowest states are too close to rank with confidence.", "The gap depends on the order: in r²SCAN+U and on the same k-points, another state, with a net moment of 5.0 μB per formula unit, has a gap that is 0.13 eV narrower."]}, "run_times": {"this_property": ["HSE06 single point with band energies (32 atoms, 12 k-points, bands at 7 k-points, spin-polarised): 98 s on 16 vCPUs (AMD EPYC).", "r²SCAN+U single point with independent-particle optics (32 atoms, 108 k-points, 314 bands, k·p interpolation between the k-points, spin-polarised): 4.8 min on 16 vCPUs (AMD EPYC).", "r²SCAN+U single point with independent-particle optics (32 atoms, 108 k-points, 1 k-point for the optics, 137 empty bands, spin-polarised): 2.0 min on 16 vCPUs (AMD EPYC).", "Together these used 2.2 vCPU-hours."]}}